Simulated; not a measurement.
{"series": "A molecule breaks one of a surface atom's bonds (the etchant: HCl; the proton's relay: none; the surface: α-quartz SiO₂(0001) with 9.7 geminal silanols per nm²; the site: 1; the bond: to *O (a back bond); the atom's bonds to the solid: 2)", "what_changes": "the atom's end groups", "about": "These values are gathered from the members' own records, and the series may have further members that aren't given here. A pair of members is compared in the methods that have both. The methods disagree on it if two put it in opposite orders, each by more than any stated margin, and it's otherwise too close to tell if one is within that margin. Signs are counted likewise. A percentage is null where the mean size is within the margin. Agreement between methods doesn't show that they're right.", "quantities": [{"quantity": "the adsorption energy, in eV", "methods_and_checks": ["Plane-wave PAW DFT on slabs in the DFT code, with no zero-point terms. A learned potential proposed the structures, r²SCAN+rVV10 converged them, and any other method is a single point on those. Where 17 saddles from the same search were set against experiments, mostly for small molecules on silicon and metals, r²SCAN+rVV10's energy from the gas was off by 0.38 eV on average (70% of their mean size), and too low in 16. Against seven measured activation energies of eliminations from silanes, halodisilanes and germanes in the gas, r²SCAN+rVV10 with zero-point terms was off by 0.18 eV on average (8%), and missed our mark on the changes between like reactions (0.28 eV off, or about 100% of their mean size). On those molecules ωB97M-V (7%) and CCSD(T) (5%) met our marks. The highest step of one atom's removal didn't predict the measured activation energies of eight whole etches of Si and SiO₂, and missed our mark. Three of those, all by halogens or their atoms, had a stage for which no path to a stable product was found, and the other five were off by 0.8 eV on average (about 80%). RPBE has no dispersion term, so can put a state that dispersion binds, as it does a large adsorbed molecule, far too high. The methods' agreement is therefore also counted without it. A value “on a cluster” is a hybrid's on the slab, corrected to the named method on a cluster that is cut from it, and so isn't independent of that hybrid's."], "members": [{"member": "(OH)₂", "r²SCAN+rVV10": -0.29, "RPBE": 0.07, "ωB97M-V": -0.26}, {"member": "F(OH)", "note": "Its own record lists a doubt.", "r²SCAN+rVV10": -0.31, "CCSD(T) on a cluster": -0.21, "HSE06-D3(BJ)": -0.31, "rev-vdW-DF2": -0.27, "RPBE": 0.03}, {"member": "F₂", "note": "Its own record lists a doubt. Its path starts with one bond already parted, for which no saddle was located.", "CCSD(T) on a cluster": -0.48, "HSE06-D3(BJ)": -0.52, "rev-vdW-DF2": -0.49, "RPBE": -0.17, "ωB97M-V": -0.48}]}, {"quantity": "the reaction energy, in eV", "methods_and_checks": ["Plane-wave PAW DFT on slabs in the DFT code, with no zero-point terms. A learned potential proposed the structures, r²SCAN+rVV10 converged them, and any other method is a single point on those. Where 17 saddles from the same search were set against experiments, mostly for small molecules on silicon and metals, r²SCAN+rVV10's energy from the gas was off by 0.38 eV on average (70% of their mean size), and too low in 16. Against seven measured activation energies of eliminations from silanes, halodisilanes and germanes in the gas, r²SCAN+rVV10 with zero-point terms was off by 0.18 eV on average (8%), and missed our mark on the changes between like reactions (0.28 eV off, or about 100% of their mean size). On those molecules ωB97M-V (7%) and CCSD(T) (5%) met our marks. The highest step of one atom's removal didn't predict the measured activation energies of eight whole etches of Si and SiO₂, and missed our mark. Three of those, all by halogens or their atoms, had a stage for which no path to a stable product was found, and the other five were off by 0.8 eV on average (about 80%). RPBE has no dispersion term, so can put a state that dispersion binds, as it does a large adsorbed molecule, far too high. The methods' agreement is therefore also counted without it. A value “on a cluster” is a hybrid's on the slab, corrected to the named method on a cluster that is cut from it, and so isn't independent of that hybrid's."], "members": [{"member": "(OH)₂", "note": "It's to the lowest product found, which is at another bond or site than the path. The path's own is +0.94 eV in r²SCAN+rVV10.", "r²SCAN+rVV10": 0.33, "CCSD(T) on a cluster": 0.45, "HSE06-D3(BJ)": 0.4, "rev-vdW-DF2": 0.42, "RPBE": 0.74, "ωB97M-V": 0.36}, {"member": "F(OH)", "note": "Its own record lists a doubt. It's to the lowest product found, which is at another bond or site than the path. The path's own is +0.73 eV in r²SCAN+rVV10.", "r²SCAN+rVV10": 0.23, "CCSD(T) on a cluster": 0.37, "HSE06-D3(BJ)": 0.29, "rev-vdW-DF2": 0.31, "RPBE": 0.67, "ωB97M-V": 0.27}, {"member": "F₂", "note": "Its own record lists a doubt. It's to the lowest product found, which is at another bond or site than the path. The path's own is +0.66 eV in r²SCAN+rVV10.", "r²SCAN+rVV10": 0.14, "CCSD(T) on a cluster": 0.27, "HSE06-D3(BJ)": 0.21, "RPBE": 0.7, "ωB97M-V": 0.18}]}]}